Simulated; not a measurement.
{"formula": "Sr2MnTe3", "space_group": "Pnma", "property": "relaxed structure and formation energy", "method": {"name": "r²SCAN+rVV10", "program": "dft"}, "notes": ["A learned potential took the relaxation's first steps, and DFT finished it. No distortion of lower symmetry was looked for, except any that an order of spins or orbitals brings, so the crystal may be unstable against one.", "The values with spin–orbit coupling rest on a further run, with no atom moved and the spins started along c. All the others leave it out.", "The hull is built from a list of measured and predicted phases of these elements, in the same method. Most of those were relaxed by a learned potential and then loosely by DFT, which in a few left the potential's cell as it was.", "In our tests the cohesive energies of 22 transition metals missed by 0.4 eV per atom on average, and a compound carries its elements' errors in proportion.", "A label such as Sr1 counts that element's sites, in the structure's order.", "Our list of phases has no other structure of this formula, so none was compared.", "Its gap is called direct or indirect in the zone of the magnetic cell, which is twice as large as the crystal's primitive cell and folds its bands.", "Without a U, the gap in r²SCAN+rVV10 of a compound with moments on an open d shell can be several times too narrow.", "With spin–orbit coupling a gap in r²SCAN+rVV10 is usually too narrow, so it needn't be nearer the real one than the gap without.", "r²SCAN+rVV10 can choose the wrong magnetic order, or give one to a crystal that really has none."], "caution": "Some of these results are doubtful; see the notes after them.", "structure": {"cell": {"a": 9.435, "b": 4.551, "c": 18.402}, "sites": [["Sr", "4c", 0.0753, 0.25, 0.2139], ["Sr", "4c", 0.2464, 0.25, 0.9619], ["Mn", "4c", 0.128, 0.25, 0.6361], ["Te", "4c", 0.0115, 0.25, 0.4019], ["Te", "4c", 0.191, 0.25, 0.7788], ["Te", "4c", 0.3839, 0.25, 0.5719]], "relaxed_in": "r²SCAN+rVV10", "before_relaxation": {"source": "a calculated one from the Alexandria database", "space_group": "Pnma", "cell": {"a": 9.511, "b": 4.599, "c": 18.516}, "sites": [["Sr", "4c", 0.0764, 0.25, 0.2147], ["Sr", "4c", 0.2505, 0.25, 0.9634], ["Mn", "4c", 0.1306, 0.25, 0.6369], ["Te", "4c", 0.01, 0.25, 0.401], ["Te", "4c", 0.1898, 0.25, 0.7792], ["Te", "4c", 0.3839, 0.25, 0.5722]]}}, "values": {"formation_energy_eV_per_atom": -1.508, "energy_above_hull_meV_per_atom": 41, "cohesive_energy_eV_per_atom": 3.99, "band_gap_eV": 1.63, "gap_is_direct": true, "least_direct_gap_eV": 1.63, "density_g_per_cm3": 5.15, "volume_Å3_per_atom": 32.92, "magnetic_order": "antiferromagnetic", "kind_of_order_is_decided_in_this_method": true, "net_moment_μB_per_formula_unit": 0.0, "formation_energy_with_spin_orbit_eV_per_atom": -1.5, "band_gap_with_spin_orbit_eV": 1.53, "dimensions_of_bonding": 3, "is_polar": false, "nearest_neighbours_Å": {"Mn–Te": 2.69, "Sr–Te": 3.28}, "neighbours": {"Sr1": "7 Te (4 at 3.39, 2 at 3.49 and 1 at 3.51 Å)", "Sr2": "7 Te at 3.28 to 3.54 Å", "Mn": "4 Te (2 at 2.69 and 2 at 2.72 Å) [MnTe₄ tetrahedron, angles 103 to 114°]", "Te1": "2 Mn at 2.72 Å (114° apart) and 4 Sr (2 at 3.41, 1 at 3.51 and 1 at 3.54 Å)", "Te2": "1 Mn at 2.69 Å and 5 Sr (4 at 3.39 and 1 at 3.41 Å)", "Te3": "1 Mn at 2.69 Å and 5 Sr (2 at 3.28, 1 at 3.48 and 2 at 3.49 Å)"}, "shortest_distances_of_other_pairs_Å": {"Sr–Mn": 3.88}, "lowest_mixture_of_other_formulas": [{"formula": "SrTe", "space_group": "Fm-3m", "share_of_atoms": 0.667, "formation_energy_eV_per_atom": -2.04, "structure_is_from": "the Materials Project"}, {"formula": "MnTe", "space_group": "P4/nmm", "share_of_atoms": 0.333, "formation_energy_eV_per_atom": -0.568, "structure_is_from": "our own calculations"}], "energy_above_that_mixture_meV_per_atom": 41}, "notes_on_the_results": {"notes": ["Through its 7 Te, Sr1 shares faces with 2 Sr, edges with 7 Sr and 4 Mn, and corners with 7 Sr. Through its 7 Te, Sr2 shares edges with 11 Sr and 3 Mn, and corners with 3 Sr and 4 Mn. Through its 4 Te, Mn shares edges with 7 Sr, and corners with 4 Sr and 2 Mn (Mn–Te–Mn 114°).", "The formation energy is relative to fcc Sr (ferromagnetic in r²SCAN+rVV10, unlike the real metal; the moments lower that metal by about 8 meV per Sr atom), antiferromagnetic δ-Mn (lower in r²SCAN+rVV10 than its usual form) and trigonal Te.", "The MnTe in the mixture lies 12 meV per atom below its usual form, which is in space group P6_3/mmc (COD 1537607).", "The relaxed crystal is itself among the listed phases, one built by analogy with a form of Ba₂MnTe₃.", "Its band edges weren't searched for again with spin–orbit coupling, so its gap with that may be too wide."], "on_the_method": {"known_error": "On compounds with a large volume per atom in our tests, it missed measured formation enthalpies by 0.06 eV per atom and volumes by 1.7% on average. Its competing phases and elements may have used any of our builds. Put on one zero, their energies agreed within 0.13 meV per atom in nine of ten, but about one magnetic run in fifty ended in another state."}}, "run_times": {"relaxation_and_ground_state": ["The learned potential PET-OMat, first guess at the structure, which DFT may not use (24 atoms): 11 s on 4 vCPUs (AMD EPYC).", "r²SCAN+rVV10 single point, 4 runs (24 atoms, 12 k-points, spin-polarised): from 33 s to 45 s (both of those: light settings) on 4 vCPUs (AMD EPYC), summing to 2.6 min.", "r²SCAN+rVV10 single point, 11 runs (spin-polarised): from 10 s (24 atoms, 12 k-points, light settings) to 38 s (48 atoms, 24 k-points) on 16 vCPUs (AMD EPYC), summing to 3.8 min.", "r²SCAN+rVV10 relaxation, 2 runs (spin-polarised, 5 steps): 15 s (24 atoms, 12 k-points) and 54 s (48 atoms, 8 k-points) on 16 vCPUs (AMD EPYC).", "r²SCAN+rVV10 single point with band energies, 3 runs (48 atoms, spin-polarised): from 54 s (6 k-points, bands at 11 k-points) to 3.2 min (24 k-points, bands at 34 k-points) on 16 vCPUs (AMD EPYC), summing to 5.5 min.", "r²SCAN+rVV10+SOC single point with band energies (48 atoms, 6 k-points, bands at 11 k-points): 3.8 min on 16 vCPUs (AMD EPYC).", "Together these used 4.0 vCPU-hours."]}}